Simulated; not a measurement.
{"formula": "Li4PuO4", "space_group": "C2/m", "property": "orbital make-up of the electronic states", "method": {"name": "r²SCAN+U (U = 1 eV on Pu), with Löwdin's projections of the states", "program": "dft", "known_error": "We haven't tested it with a U on an f shell, and without a U another choice of orbitals often changes a share by 10 to 60% of itself, and typically moves a centre by 0.1 eV, or by 0.3 for an early metal's d and 0.7 for a metal's p."}, "notes": ["The DFT code projects the states on free atoms' orbitals, made orthogonal by Löwdin's method, and our own script averages over energy, so counts and shares are approximate.", "A shell's centre is the mean energy of the middle 80% of its filled states, over all its element's atoms, and its marks are the means around their 10% and 90% points. Its count includes its share of the bonds, so a formally empty shell has one too.", "What a shell has below the lowest energy that is counted, as in the 2s bands of N, O and F, is left out, so its count can be short.", "Energies are from the valence-band top, and states are counted down to −12 eV. A shell may have gaps between its marks, so its centre is a mean and needn't be a level. Weight in a distant band can pull a mark far out, and the centre too.", "The U lowers the filled states of the shell that it acts on and raises the empty ones, so these figures depend on its size.", "In reality the 5f states of Pu are much changed by spin–orbit coupling and by correlation, which are left out, so their figures are only a rough guide.", "The shares of the highest filled and the lowest empty state are means over any states that are degenerate with them. Those within 0.3 eV can differ, since a flatter band nearby can outweigh that state.", "The rest of the states lies in shells that aren't named, such as most elements' outer s, or in no orbital, as between the atoms. Most metals' empty p shells aren't projected on, so their neighbours' counts and shares take in part of that weight.", "The d shell of Pu is wide enough to take in part of the neighbours' states, so its weight in the filled states can be too high.", "The remaining notes are on the crystal's structure and ground state.", "With spin–orbit coupling a gap in r²SCAN+U is usually too narrow, so it needn't be nearer the real one than the gap without.", "r²SCAN+U can choose the wrong magnetic order, or give one to a crystal that really has none."], "caution": "The crystal's structure or ground state is in some doubt; see the notes after the results.", "structure": {"cell": {"a": 10.295, "b": 3.282, "c": 7.574, "beta": 124.14}, "sites": [["Li", "4i", 0.1992, 0, 0.8112], ["Li", "4i", 0.3542, 0, 0.6073], ["Pu", "2a", 0, 0, 0], ["O", "4i", 0.2196, 0, 0.3067], ["O", "4i", 0.4156, 0, 0.1183]], "relaxed_in": "r²SCAN+U (U = 1 eV on Pu)", "starting_structure": "a calculated one from the Alexandria database"}, "values": {"filled_shells": {"Pu 6d": {"electrons_per_atom": 1.6, "centre_eV": -3.73, "lower_mark_eV": -4.5, "upper_mark_eV": -2.4}, "Pu 5f": {"electrons_per_atom": 4.9, "centre_eV": -1.06, "lower_mark_eV": -3.2, "upper_mark_eV": -0.1}, "O 2p": {"electrons_per_atom": 5.0, "centre_eV": -2.81, "lower_mark_eV": -4.0, "upper_mark_eV": -1.5}}, "shares_within_0.3_eV_of_the_valence_band_top_percent": {"Pu 5f": 75, "O 2p": 22, "the rest": 3}, "shares_within_0.3_eV_of_the_conduction_band_bottom_percent": {"Pu 5f": 80, "O 2p": 14, "Pu 6d": 1, "the rest": 5}, "shares_of_the_highest_filled_state_percent": {"Pu 5f": 79, "O 2p": 18, "the rest": 2}, "shares_of_the_lowest_empty_state_percent": {"Pu 5f": 83, "O 2p": 8, "Pu 6d": 3, "the rest": 6}}, "ground_state": {"method": "r²SCAN+U", "program": "dft", "energy_above_hull_meV_per_atom": 105, "magnetic_order": "antiferromagnetic"}, "notes_on_the_results": {"notes": ["The remaining notes are on the crystal's structure and ground state.", "The ground state's moments on plutonium are the spins alone, without the orbital moments that spin–orbit coupling brings. The real moments on plutonium, and their order, may be quite different, or they may vanish.", "The electrons with a U may settle in several states, and this is the lowest that a search found in this cell."]}, "run_times": {"this_property": ["r²SCAN+U single point with density of states (18 atoms, 80 k-points, 891-point k-mesh for the density of states, spin-polarised): 68 s on 16 vCPUs (Intel Xeon)."]}}